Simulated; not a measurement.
{"formula": "MgRh6B5", "space_group": "C2/m", "property": "Bader charges", "method": {"name": "r²SCAN, with Bader's analysis of the density", "program": "our DFT code", "known_error": "In our tests on over 100 crystals, our DFT code's and VASP's mean charges of an element differed by 0.01 e in the median, and by about 0.3 e at most, in perchlorates, where our DFT code's match a calculation with all the electrons."}, "notes": ["Sites are numbered by element in the order of the structure's list, and are given only where an element's atoms differ by 0.05 e or more.", "A Bader charge is not an oxidation state: in a salt it's usually smaller, and in an alloy it also counts how the atoms share the space.", "Our own script averages the atoms' charges, and gives any maximum of the density on a bond between two like atoms of a non-metal or metalloid to those atoms.", "Electrons between the atoms, as in an electride, count as an atom's unless the density has a maximum there."], "values": {"mean_charges_e": {"Mg": 1.64, "Rh": -0.32, "B": 0.06}, "charges_of_unlike_sites_e": {"Rh1": -0.23, "Rh2": -0.37, "B1": 0.05, "B2": 0.02, "B3": 0.11}, "mean_basin_volumes_Å3": {"Mg": 6.0, "Rh": 16.2, "B": 7.9}}, "structure": {"cell": {"a": 6.366, "b": 8.542, "c": 5.793, "beta": 115.29}, "sites": [["Mg", "2a", 0, 0, 0], ["Rh", "4i", 0.3266, 0, 0.7364], ["Rh", "8j", 0.1449, 0.2873, 0.7487], ["B", "2d", 0, 0.5, 0.5], ["B", "4g", 0, 0.3013, 0], ["B", "4h", 0, 0.1045, 0.5]], "relaxed_in": "r²SCAN", "starting_structure": "a calculated one from the Alexandria database"}, "ground_state": {"method": "r²SCAN", "program": "our DFT code", "energy_above_hull_meV_per_atom": 73, "magnetic_order": "none"}, "run_times": {"this_property": ["Our DFT code, r²SCAN single point with Bader charges (12 atoms, 672 k-points): 28 s on 16 vCPUs (Intel Xeon)."]}}